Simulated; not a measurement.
{"material": "amorphous Al₅₁Hf₄₉ oxide", "family": "amorphous high-κ oxides", "design": {"base": "Hf", "second": "Al", "second_percent": 51, "third": null, "third_percent": 0, "fourth": null, "fourth_percent": 0, "nitrogen": 0}, "nominal_atomic_percent": {"Al": 18.58, "Hf": 17.85, "O": 63.57}, "method": "One cell of this glass, which learned potentials quenched from the melt and DFT then relaxed. One cell's values scatter about the glass's. Springs kept the hot anions from pairing. So fast a quench leaves more disorder than a real glass has, and the composition may really crystallise or unmix. VASP then calculated the cells in r²SCAN+rVV10 at one k-point, without spin. A cell counts as relaxed if no force is over 0.15 eV/Å. A learned potential proposes how the ions follow a strain or a field, and directions in which it slides are pinned. That can leave one cell's modulus a fifth too high. The moduli are Voigt's averages, an upper bound. Neighbours are counted within 1.32 times the cation's usual distance to its three nearest anions, and their means are over the cations. The mean bond length averages each kind of bond's median. The formation energy is from the elements' crystals and molecules, whose runs had their own cutoff and k-meshes, with no correction. The electrons' responses are plain r²SCAN's. The spectrum is of independent electrons on a finer mesh, with the empty bands raised by HSE06's shift. Tauc's line is fitted where α is 30,000 to 200,000 per cm, and no gap is given where it ends well below the cells' lowest transitions. The index is at 633 nm, from ε∞ in a finite field, with that spectrum's dispersion.", "check_against_measurements": {"summary": "Against measurements on dense films and bulk glasses of oxides and oxynitrides, this method's mean error, and its root-mean-square error in a change, were: density 1% low and 5% (45 cases); Young's modulus 18% low and 21% (29 cases); index 1% high and 3% (34 cases); dielectric constant κ 3% low and 37% (76 cases); Tauc gap 13% low and 23% (31 cases, and 1 with no value). Over amorphous materials of all sorts, they were 1% high and 2% for 50 bond lengths, and 1% high and 13% for 53 coordination numbers. No formation energy or thermal conductivity was compared.", "properties": {"density": {"bar": "met", "least_change_taken_as_resolved": "12%"}, "Young's modulus": {"bar": "missed, with an error in a change of 21% (23% among films), against a bar of 11% and 64% for predicting no change", "least_change_taken_as_resolved": "26%"}, "refractive index": {"bar": "missed, with an error in a change of 4.1% among films, against a bar of 3.5% and 19% for predicting no change", "least_change_taken_as_resolved": "7%"}, "dielectric constant κ": {"bar": "missed, with an error in a change of 37% (45% among films), against a bar of 15% and 90% for predicting no change", "least_change_taken_as_resolved": "57%"}, "Tauc gap": {"bar": "missed, with an error in a change of 23%, against a bar of 9% and 39% for predicting no change", "least_change_taken_as_resolved": "26%"}, "mean bond length": {"bar": "missed, with an error in a change of 2.7% among films, against a bar of 2% and 22% for predicting no change", "least_change_taken_as_resolved": "4%"}, "mean coordination number": {"bar": "missed, with an error in a change of 13% (15% among films), against a bar of 10% and 69% for predicting no change", "least_change_taken_as_resolved": "17%"}}}, "atoms_in_the_cell": {"Al": 18, "Hf": 17, "O": 61}, "density_g_per_cm3": 6.914, "youngs_modulus_gpa": 150.852, "mean_coordination": 5.543, "mean_bond_length_angstrom": 1.982, "formation_energy_ev_per_atom": -3.487, "bulk_modulus_gpa": 149.605, "shear_modulus_gpa": 56.629, "failures": [], "structure_from_the_learned_potential": {"cubic_cell_side_angstrom": 10.275, "positions_angstrom": {"Al": [[5.252, 9.373, 4.69], [1.011, 0.976, 4.267], [5.019, 2.333, 6.772], [0.849, 10.091, 9.576], [2.379, 3.559, 2.773], [4.816, 3.116, 9.855], [5.006, 8.568, 1.852], [1.136, 6.214, 2.29], [9.165, 1.79, 9.054], [3.796, 0.304, 0.036], [0.532, 3.952, 4.659], [6.482, 1.144, 3.045], [3.513, 0.624, 3.067], [4.088, 10.12, 7.408], [8.971, 6.269, 0.136], [8.367, 9.374, 4.415], [1.203, 1.671, 1.158], [7.164, 10.006, 7.616]], "Hf": [[1.58, 4.386, 9.737], [1.459, 2.401, 7.262], [2.858, 7.84, 4.882], [2.507, 7.664, 9.651], [6.316, 7.355, 9.418], [4.322, 5.623, 1.167], [0.037, 9.343, 6.711], [5.488, 4.296, 4.422], [0.433, 8.98, 2.488], [7.648, 9.866, 0.756], [0.273, 6.203, 7.26], [7.463, 6.924, 6.066], [7.415, 4.199, 7.939], [4.002, 5.219, 7.34], [7.882, 6.888, 2.707], [8.434, 2.109, 5.518], [7.468, 3.456, 1.343]], "O": [[5.814, 4.195, 0.625], [8.443, 10.175, 6.401], [2.385, 10.112, 4.181], [1.714, 7.594, 3.201], [0.394, 0.664, 8.032], [0.243, 1.515, 5.778], [8.356, 5.233, 1.589], [2.736, 3.732, 8.126], [1.105, 3.441, 1.265], [4.577, 6.281, 9.206], [5.698, 0.643, 7.165], [3.636, 6.221, 5.674], [1.266, 8.875, 0.643], [5.398, 3.464, 8.204], [3.946, 4.632, 2.945], [8.663, 5.324, 6.76], [9.178, 3.47, 4.339], [1.281, 4.947, 3.422], [4.186, 3.669, 5.861], [8.652, 9.013, 2.534], [6.753, 5.838, 4.218], [7.576, 5.749, 9.282], [8.144, 7.859, 0.212], [7.788, 0.793, 4.167], [3.806, 7.58, 0.95], [4.443, 8.246, 3.599], [3.84, 9.944, 1.652], [1.01, 8.62, 8.497], [6.645, 8.276, 7.692], [6.301, 3.002, 3.122], [9.927, 6.963, 1.77], [6.064, 5.619, 6.907], [2.219, 6.159, 8.255], [4.986, 0.787, 4.08], [7.519, 1.454, 1.571], [3.641, 9.331, 8.939], [2.16, 0.969, 10.078], [0.572, 0.76, 2.549], [7.927, 0.32, 9.082], [8.748, 7.38, 4.462], [9.934, 0.861, 0.213], [4.995, 1.458, 10.008], [1.719, 2.677, 4.234], [5.896, 9.075, 0.087], [4.097, 9.045, 6.044], [9.148, 7.739, 7.124], [8.525, 2.512, 7.482], [6.793, 8.698, 5.054], [1.214, 7.668, 6.08], [10.25, 5.764, 9.304], [10.196, 9.603, 4.57], [6.316, 9.694, 2.42], [8.1, 3.149, 9.764], [6.569, 3.004, 5.861], [0.849, 4.378, 6.344], [0.408, 2.972, 8.9], [2.942, 1.995, 2.161], [3.46, 4.021, 0.208], [2.065, 5.978, 0.806], [3.295, 1.389, 7.066], [6.03, 6.871, 1.692]]}}, "structure_relaxed_by_dft": {"cubic_cell_side_angstrom": 10.259, "positions_angstrom": {"Al": [[5.249, 9.353, 4.671], [1.01, 0.978, 4.262], [5.008, 2.322, 6.766], [0.852, 10.063, 9.557], [2.382, 3.561, 2.772], [4.807, 3.112, 9.848], [5.003, 8.559, 1.835], [1.13, 6.207, 2.281], [9.135, 1.801, 9.056], [3.803, 0.289, 0.025], [0.528, 3.949, 4.656], [6.475, 1.15, 3.04], [3.506, 0.629, 3.061], [4.086, 10.093, 7.389], [8.949, 6.272, 0.138], [8.362, 9.365, 4.42], [1.216, 1.663, 1.159], [7.156, 9.984, 7.598]], "Hf": [[1.571, 4.363, 9.725], [1.454, 2.392, 7.25], [2.87, 7.801, 4.866], [2.489, 7.635, 9.64], [6.293, 7.348, 9.424], [4.318, 5.613, 1.16], [0.043, 9.317, 6.697], [5.466, 4.313, 4.445], [0.438, 8.968, 2.496], [7.646, 9.865, 0.753], [0.273, 6.205, 7.262], [7.447, 6.909, 6.06], [7.405, 4.189, 7.936], [3.988, 5.195, 7.338], [7.869, 6.898, 2.713], [8.415, 2.114, 5.506], [7.46, 3.462, 1.373]], "O": [[5.809, 4.187, 0.632], [8.433, 10.158, 6.379], [2.382, 10.094, 4.174], [1.719, 7.576, 3.197], [0.432, 0.642, 7.999], [0.226, 1.545, 5.757], [8.331, 5.247, 1.591], [2.733, 3.704, 8.129], [1.086, 3.432, 1.265], [4.567, 6.245, 9.195], [5.692, 0.639, 7.144], [3.656, 6.18, 5.637], [1.282, 8.869, 0.649], [5.38, 3.466, 8.194], [3.937, 4.635, 2.95], [8.647, 5.316, 6.762], [9.153, 3.48, 4.316], [1.269, 4.937, 3.407], [4.167, 3.646, 5.86], [8.645, 9.009, 2.532], [6.736, 5.853, 4.209], [7.558, 5.75, 9.275], [8.133, 7.867, 0.202], [7.784, 0.796, 4.156], [3.803, 7.573, 0.938], [4.445, 8.225, 3.579], [3.84, 9.938, 1.649], [0.973, 8.566, 8.5], [6.631, 8.261, 7.683], [6.28, 3.009, 3.13], [9.913, 6.967, 1.763], [6.048, 5.596, 6.877], [2.214, 6.134, 8.232], [4.979, 0.782, 4.074], [7.517, 1.46, 1.574], [3.617, 9.307, 8.915], [2.163, 0.96, 10.062], [0.571, 0.764, 2.544], [7.912, 0.328, 9.06], [8.759, 7.379, 4.466], [9.915, 0.844, 0.205], [4.996, 1.45, 9.976], [1.719, 2.678, 4.231], [5.878, 9.083, 0.082], [4.096, 9.017, 6.027], [9.13, 7.729, 7.118], [8.513, 2.504, 7.476], [6.787, 8.677, 5.036], [1.235, 7.671, 6.078], [10.236, 5.755, 9.303], [10.191, 9.598, 4.564], [6.315, 9.679, 2.417], [8.079, 3.153, 9.764], [6.557, 3.01, 5.859], [0.853, 4.386, 6.338], [0.395, 2.955, 8.887], [2.938, 1.999, 2.155], [3.447, 4.002, 0.225], [2.061, 5.965, 0.804], [3.288, 1.373, 7.047], [6.028, 6.871, 1.656]]}}, "run_times": ["melt and quench on the learned potential PET-MAD-S 1.6 (with VASP's single points, to correct its pressure), 4 runs (96 to 99 atoms): 5,983 to 6,423 s each on 4 vCPUs (AMD EPYC).", "r²SCAN+rVV10 relaxation in VASP, 6 runs (96 to 99 atoms): 186 to 414 s each on 16 vCPUs (AMD EPYC, Intel Xeon).", "r²SCAN response to a field in VASP, 4 runs (96 to 99 atoms): 713 to 1,411 s each on 16 vCPUs (AMD EPYC, Intel Xeon).", "r²SCAN+rVV10 force constants in VASP, 4 runs (96 to 99 atoms): 509 to 709 s each on 16 vCPUs (AMD EPYC, Intel Xeon).", "r²SCAN+rVV10 elastic constants in VASP, 6 runs (96 to 99 atoms): 682 to 1,381 s each on 16 vCPUs (AMD EPYC, Intel Xeon).", "HSE06 levels in VASP, 4 runs (96 to 99 atoms): 112 to 274 s each on 16 vCPUs (AMD EPYC, Intel Xeon).", "r²SCAN optical spectrum in VASP, 4 runs (96 to 99 atoms): 355 to 711 s each on 16 vCPUs (AMD EPYC, Intel Xeon).", "melt and quench on the learned potential PET-MAD-S 1.6, 2 runs (96 atoms): 3,528 to 3,591 s each on 4 vCPUs (Intel Xeon)."]}